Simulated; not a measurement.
{"formula": "NaTm(SO4)2", "space_group": "P2_1/m", "property": "effective masses", "method": {"name": "r²SCAN without spin–orbit coupling or phonons, as the bare bands' conductivity masses, averaged over each edge's carriers at 300 K", "program": "Our DFT code and BoltzTraP2 26.3.1"}, "notes": ["A carrier's mass is the harmonic mean over directions.", "The distance to the next band is the least at one k-point, among the states within 0.1 eV of the edge.", "Real 4f levels, which are left out, can lie within the gap, and then take the place of a band edge.", "Values are capped at 50 mₑ. A heavier mass is only rough, and the interpolation's noise can make it far too light.", "Coordinates of k are in the reciprocal axes of the conventional cell.", "The remaining notes are on the crystal's structure and ground state.", "Tm is calculated as trivalent, with its 4f electrons held in the core, so their moment and levels are left out. Its PAW file is pslibrary's, regenerated with an added f projector that was set by agreement with VASP.", "Tm's empty 4f level may really lie below the conduction band, and narrow the gap.", "The gap in r²SCAN is usually too narrow, unless a real 4f level lies inside it."], "caution": "Some of these results are doubtful; see the notes after them.", "structure": {"cell": {"a": 4.629, "b": 6.806, "c": 9.547, "beta": 97.4}, "sites": [["Na", "2e", 0.1234, 0.25, 0.3499], ["Tm", "2e", 0.1455, 0.25, 0.8215], ["S", "2e", 0.6367, 0.25, 0.0719], ["S", "2e", 0.6604, 0.25, 0.5938], ["O", "2e", 0.3153, 0.25, 0.0606], ["O", "2e", 0.3544, 0.25, 0.625], ["O", "2e", 0.6632, 0.25, 0.4423], ["O", "2e", 0.7056, 0.25, 0.9228], ["O", "4f", 0.1823, 0.5787, 0.3349], ["O", "4f", 0.24, 0.5749, 0.8527]], "relaxed_in": "r²SCAN", "starting_structure": "a calculated one from the Materials Project"}, "values": {"electron_mass_mₑ": 2.3, "electron_masses_by_direction_mₑ": {"along b": 0.99, "along a": 3.4, "normal to the ab plane": 50}, "electron_density_of_states_mass_mₑ": 5.7, "effective_density_of_conduction_states_at_300_K_per_cm3": 3.4e+20, "conduction_bottom_at": "zone-boundary point k = (0, 0.5, 0.5)", "distance_to_the_next_conduction_band_eV": 0.0, "hole_mass_mₑ": 4.9, "hole_masses_by_direction_mₑ": {"along a": 1.7, "normal to the ab plane": 32, "along b": "over 50"}, "hole_density_of_states_mass_mₑ": 11, "effective_density_of_valence_states_at_300_K_per_cm3": 9.2e+20, "valence_top_at": "zone-boundary point k = (0.5, 0, 0)", "distance_to_the_next_valence_band_eV": 0.0}, "ground_state": {"method": "r²SCAN", "program": "our DFT code", "energy_above_hull_meV_per_atom": 0, "magnetic_order_without_4f_moments": "none"}, "notes_on_the_results": {"notes": ["Two bands meet at the conduction bottom.", "Holes, whose edge lies at the zone-boundary point k = (0.5, 0, 0): 1.74 mₑ along a, 32.0 normal to the ab plane and 200 along b, with a harmonic mean of 4.92. Their density-of-states mass, with all bands and valleys, is 11.0 mₑ. At the edge's own wavevector, the next band lies 0.01 eV lower. Among the states within 0.1 eV of the edge, that vertical distance falls to zero.", "The remaining notes are on the crystal's structure and ground state.", "An estimate puts this formula's other structure higher. It rests on a stored DFT result in VASP's r²SCAN, shifted by a fit to the scale of our DFT code's r²SCAN. Only the shift depends on a structure that a learned potential relaxed."], "on_the_method": {"known_error": "We have no test on bands as narrow as its holes', whose masses depend strongly on the functional, and whose real carriers often hop as small polarons."}}, "run_times": {"this_property": ["Our DFT code, r²SCAN single point with band energies, 6 runs (24 atoms, 30 k-points): from 10 s (bands at 57 k-points) to 21 s (bands at 320 k-points) on 16 vCPUs (AMD EPYC), summing to 1.7 min.", "Our DFT code, r²SCAN single point with band energies (24 atoms, 30 k-points, bands at 1 k-point): 11 s on 4 vCPUs (AMD EPYC).", "BoltzTraP2, band interpolation and Boltzmann transport (24 atoms, 9 bands, 752 irreducible k-points): 29 s on 4 vCPUs (Intel Xeon).", "Together these used 30 vCPU-minutes."]}}